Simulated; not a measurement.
{"formula": "Sr4NpN4", "space_group": "C2/m", "property": "effective masses", "method": {"name": "r²SCAN+rVV10 without spin–orbit coupling or phonons, as the bare bands' conductivity masses, averaged over each edge's carriers at 300 K", "program": "The DFT code and BoltzTraP2 26.3.1", "known_error": "We have no test on magnets or on f bands, whose masses depend strongly on the functional."}, "notes": ["The layers lie in the ab plane.", "A carrier's mass is the harmonic mean over directions.", "The distance to the next band is the least at one k-point, among the states within 0.1 eV of the edge.", "The masses are averaged over magnetic domains.", "The moments are held in their order, which a real crystal may have lost at 300 K. Another order, even of nearly the same energy, can halve or double a heavy mass.", "In reality an actinide's 5f bands are much changed by spin–orbit coupling and by correlation, which are left out, so the figures for any edge that is made of them are only a rough guide.", "The remaining notes are on the crystal's structure and ground state.", "A partly filled 5f shell has several states in r²SCAN, and a calculation can end in one that is up to 0.1 eV per atom above the lowest, with another gap and another ranking of the magnetic orders.", "The ground state's moments on neptunium are the spins alone, without the orbital moments that spin–orbit coupling brings. The real moments on neptunium, and their order, may be quite different, or they may vanish.", "r²SCAN puts the filled 5f levels of neptunium too high and the empty ones too low, so the real gap may be much wider than r²SCAN's.", "The ground state's two gaps alone don't show whether spin–orbit coupling has inverted the bands.", "r²SCAN+rVV10 can choose the wrong magnetic order, or give one to a crystal that really has none."], "caution": "The crystal's structure or ground state is in some doubt; see the notes after the results.", "values": {"electron_mass_mₑ": 0.89, "electron_masses_by_direction_mₑ": {"at 6° from a": 0.62, "along b": 0.74, "at 6° from the normal to the ab plane": 2.4}, "electron_mass_within_layers_mₑ": 0.68, "electron_density_of_states_mass_mₑ": 1.5, "effective_density_of_conduction_states_at_300_K_per_cm3": 4.7e+19, "distance_to_the_next_conduction_band_of_its_spin_eV": 0.17, "hole_mass_mₑ": 0.96, "hole_masses_by_direction_mₑ": {"along b": 0.54, "at 8° from the normal to the bc plane": 1.1, "at 8° from c": 3.0}, "hole_mass_within_layers_mₑ": 0.72, "hole_density_of_states_mass_mₑ": 1.3, "effective_density_of_valence_states_at_300_K_per_cm3": 3.9e+19, "distance_to_the_next_valence_band_of_its_spin_eV": 0.87}, "structure": {"cell": {"a": 12.091, "b": 3.624, "c": 9.76, "beta": 110.56}, "sites": [["Sr", "4i", 0.2239, 0, 0.8343], ["Sr", "4i", 0.4256, 0, 0.6633], ["Np", "2a", 0, 0, 0], ["N", "4i", 0.1303, 0, 0.1943], ["N", "4i", 0.4112, 0, 0.0778]], "relaxed_in": "r²SCAN+rVV10", "starting_structure": "a calculated one from the Alexandria database"}, "ground_state": {"method": "r²SCAN+rVV10", "program": "dft", "energy_above_hull_meV_per_atom": 13, "magnetic_order": "antiferromagnetic"}, "notes_on_the_results": {"notes": ["The magnetic cell is twice as large as the crystal's primitive cell. That folds the bands, so the next band can be the same one, brought from another wavevector.", "The remaining notes are on the crystal's structure and ground state.", "In its magnetic order, a distortion strains the crystal by up to 0.3% and shifts atoms by up to 0.02 Å, which is averaged out in the structure that is given."]}, "run_times": {"this_property": ["r²SCAN+rVV10 single point with band energies, 6 runs (18 atoms, 120 k-points, spin-polarised): from 72 s (bands at 71 k-points) to 4.6 min (bands at 302 k-points) on 16 vCPUs (Intel Xeon), summing to 17 min.", "BoltzTraP2, band interpolation and Boltzmann transport (18 atoms, 8 bands, 598 irreducible k-points): 6 s on 4 vCPUs (AMD EPYC).", "Together these used 4.6 vCPU-hours."]}}